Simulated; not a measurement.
{"formula": "La6Ir2PtAu3", "space_group": "C2/m", "property": "electric field gradients and quadrupole couplings", "method": {"name": "r²SCAN", "program": "dft", "known_error": "These runs use's own PAW data, which differ from the ground state's."}, "notes": ["The gradients are for atoms at rest. Vzz is the tensor's principal value of largest size. A coupling is the size of eQVzz/h, for the isotope's tabulated quadrupole moment Q (Stone, IAEA, INDC(NDS)-0833, 2021). A site's number counts its element's sites in the structure's order.", "Spin–orbit coupling is left out, which can move the gradients at and beside Ir, Pt and Au. In our tests it moved some heavy elements' by next to nothing, and Bi's in Bi₂Se₃ by over half.", "We haven't compared a gradient at Pt with measurement, so the known error doesn't cover it."], "caution": "Some of these results are doubtful; see the notes after them.", "structure": {"cell": {"a": 7.382, "b": 12.774, "c": 7.583, "beta": 108.95}, "sites": [["La", "4i", 0.2695, 0, 0.7813], ["La", "8j", 0.2459, 0.1712, 0.2239], ["Ir", "4g", 0, 0.3325, 0], ["Pt", "2a", 0, 0, 0], ["Au", "2d", 0, 0.5, 0.5], ["Au", "4h", 0, 0.1608, 0.5]], "relaxed_in": "r²SCAN", "starting_structure": "a calculated one from the Alexandria database"}, "values": {"sites": {"La1": {"Vzz_1e21_V_per_m2": null}, "La2": {"Vzz_1e21_V_per_m2": null}, "Ir": {"Vzz_1e21_V_per_m2": -5.52, "asymmetry": 0.15, "isotope": "191Ir", "quadrupole_coupling_size_MHz": 109, "highest_NQR_line_MHz": 54.7}, "Pt": {"Vzz_1e21_V_per_m2": -5.34, "asymmetry": 0.28}, "Au1": {"Vzz_1e21_V_per_m2": 3.59, "asymmetry": 0.2, "Vzz_axis": "at 22° to its shortest bond (to La)", "isotope": "197Au", "quadrupole_coupling_size_MHz": 47.5, "highest_NQR_line_MHz": 23.9}, "Au2": {"Vzz_1e21_V_per_m2": 3.15, "asymmetry": 0.26, "Vzz_axis": "at 44° to its shortest bond (to La)", "isotope": "197Au", "quadrupole_coupling_size_MHz": 41.7, "highest_NQR_line_MHz": 21.1}}}, "ground_state": {"method": "r²SCAN", "program": "dft", "energy_above_hull_meV_per_atom": 29, "magnetic_order": "none"}, "notes_on_the_results": {"notes": ["In 10²¹ V/m², Vzz comes out as −0.44 (asymmetry 0.23) at La1 and −0.36 (asymmetry 0.46) at La2. That isn't given as a value, since it changes much with the k-points.", "At Au1, a coarser mesh of k-points changes the gradient by 7%.", "At Au2, a coarser mesh of k-points changes the gradient by 11%.", "By Löwdin's projections in the DFT code, Au1's d orbitals hold 9.65 electrons, and dxy + dx²−y² − (dxz + dyz)/2 − dz² is +0.02, with z along the axis of Vzz; Au2's d orbitals hold 9.65 electrons, and dxy + dx²−y² − (dxz + dyz)/2 − dz² is +0.02, with z along the axis of Vzz. These counts move charge from anions to cations, so they compare only between sites with like neighbours, and to about 0.03 electron. A positive imbalance makes Vzz more positive, but uneven p orbitals, which aren't counted, often outweigh it.", "The gradient at Pt is what is left of large parts that cancel.", "The gradient at Au1 and Au2 is less sure than the known error says. Those of linear gold(I) were 11 to 38% too small, and those of square-planar gold(III) up to 1.9 mm/s off, most of all where the measured one is near zero.", "The gradient at Ir is less sure than the known error says.", "At Ir and Pt, a coarser mesh of k-points may change the gradient by up to a quarter, or by 0.04 × 10²¹ V/m² where it is small."]}, "run_times": {"this_property": ["r²SCAN single point with electric field gradients (12 atoms, 576 k-points): 3.7 min on 16 vCPUs (Intel Xeon).", "r²SCAN single point with electric field gradients on a coarser k-mesh as a check (12 atoms, 256 k-points): 2.2 min on 4 vCPUs (Intel Xeon).", "r²SCAN single point (12 atoms, 256 k-points): 29 s on 16 vCPUs (AMD EPYC).", "Together these used 76 vCPU-minutes."]}}